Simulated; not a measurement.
{"formula": "Cs5I3Br2", "space_group": "C2/m", "property": "relaxed structure and formation energy", "method": {"name": "r²SCAN+rVV10", "program": "dft"}, "notes": ["A learned potential took the relaxation's first steps, and DFT finished it. No distortion of lower symmetry was looked for, except any that an order of spins or orbitals brings, so the crystal may be unstable against one.", "The values with spin–orbit coupling rest on a further run, with no atom moved. All the others leave it out.", "The hull is built from a list of measured and predicted phases of these elements, in the same method. Most of those were relaxed by a learned potential and then loosely by DFT, which in a few left the potential's cell as it was.", "A label such as Cs1 counts that element's sites, in the structure's order.", "The formation energy is relative to bcc Cs, solid I₂ and solid Br₂.", "Our list of phases has no other structure of this formula, so none was compared.", "The gap of a halide in r²SCAN+rVV10 is typically 25 to 35% too narrow, by our tests.", "With spin–orbit coupling a gap in r²SCAN+rVV10 is usually too narrow, so it needn't be nearer the real one than the gap without."], "structure": {"cell": {"a": 17.534, "b": 5.305, "c": 12.946, "beta": 119.46}, "sites": [["Cs", "2a", 0, 0, 0], ["Cs", "4i", 0.1949, 0, 0.8166], ["Cs", "4i", 0.4036, 0, 0.6122], ["I", "2c", 0, 0, 0.5], ["I", "4i", 0.2085, 0, 0.2973], ["Br", "4i", 0.4027, 0, 0.0937]], "relaxed_in": "r²SCAN+rVV10", "before_relaxation": {"source": "a calculated one from the Alexandria database", "space_group": "C2/m", "cell": {"a": 17.911, "b": 5.394, "c": 13.364, "beta": 119.81}, "sites": [["Cs", "2a", 0, 0, 0], ["Cs", "4i", 0.1966, 0, 0.8153], ["Cs", "4i", 0.4034, 0, 0.6105], ["I", "2c", 0, 0, 0.5], ["I", "4i", 0.2057, 0, 0.2974], ["Br", "4i", 0.4017, 0, 0.0954]]}}, "values": {"formation_energy_eV_per_atom": -1.859, "energy_above_hull_meV_per_atom": 46, "cohesive_energy_eV_per_atom": 2.98, "band_gap_eV": 4.39, "gap_is_direct": true, "least_direct_gap_eV": 4.39, "density_g_per_cm3": 3.82, "volume_Å3_per_atom": 52.43, "magnetic_order": "none", "formation_energy_with_spin_orbit_eV_per_atom": -1.851, "band_gap_with_spin_orbit_eV": 4.09, "least_direct_gap_with_spin_orbit_eV": 4.09, "dimensions_of_bonding": 3, "is_polar": false, "nearest_neighbours_Å": {"Cs–Br": 3.64, "Cs–I": 3.79}, "neighbours": {"Cs1": "4 Br at 3.67 Å and 2 I at 3.79 Å [CsBr₄I₂ octahedron]", "Cs2": "3 Br (2 at 3.64 and 1 at 3.65 Å) and 3 I (2 at 3.81 and 1 at 3.83 Å) [CsBr₃I₃ octahedron, angles 85 to 95°]", "Cs3": "1 Br at 3.65 Å and 5 I (2 at 3.80, 2 at 3.81 and 1 at 3.82 Å) [CsBrI₅ octahedron, angles 86 to 92°]", "I1": "6 Cs (4 at 3.80 and 2 at 3.83 Å)", "I2": "6 Cs (1 at 3.79, 4 at 3.81 and 1 at 3.82 Å)", "Br": "6 Cs (2 at 3.64, 2 at 3.65 and 2 at 3.67 Å)"}, "lowest_mixture_of_other_formulas": [{"formula": "CsI", "space_group": "Pm-3m", "share_of_atoms": 0.6, "formation_energy_eV_per_atom": -1.802, "structure_is_from": "the Materials Project"}, {"formula": "CsBr", "space_group": "Pm-3m", "share_of_atoms": 0.4, "formation_energy_eV_per_atom": -2.06, "structure_is_from": "the Materials Project"}], "energy_above_that_mixture_meV_per_atom": 46}, "notes_on_the_results": {"notes": ["The relaxed crystal is itself among the listed phases, one from Alexandria.", "No moments survive from a start with parallel spins.", "The band gap is direct, at Γ."], "on_the_method": {"known_error": "On compounds with a large volume per atom in our tests, it missed measured formation enthalpies by 0.06 eV per atom and volumes by 1.7% on average. Its competing phases and elements may have used any of our builds. Put on one zero, their energies agreed within 0.13 meV per atom in nine of ten, but about one magnetic run in fifty ended in another state."}}, "run_times": {"relaxation_and_ground_state": ["The learned potential PET-MAD, first guess at the structure, which DFT may not use (10 atoms): 11 s on 4 vCPUs (Intel Xeon).", "r²SCAN+rVV10 single point, 2 runs (10 atoms): 12 s (16 k-points) and 21 s (24 k-points, spin-polarised) on 4 vCPUs (Intel Xeon).", "r²SCAN+rVV10 relaxation, 2 runs (10 atoms): 10 s (24 k-points, 6 steps) and 24 s (108 k-points, 2 steps) on 16 vCPUs (Intel Xeon).", "r²SCAN+rVV10 single point with band energies (10 atoms, 24 k-points, bands at 61 k-points): 12 s on 16 vCPUs (Intel Xeon).", "r²SCAN+rVV10 single point with band energies (10 atoms, 24 k-points, bands at 5 k-points): 14 s on 4 vCPUs (Intel Xeon).", "r²SCAN+rVV10+SOC single point with band energies, 2 runs (10 atoms, 16 k-points): 12 s (bands at 9 k-points) and 35 s (with a search for the band edges over many further k-points) on 16 vCPUs (Intel Xeon).", "Together these used 29 vCPU-minutes."]}}